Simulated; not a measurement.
{"series": "CCHCH2CCCHCHC* → CCH2CHC* + CCHCHC*, on the clean faces of conductors", "what_changes": "the face", "about": "These values are gathered from the members' own records, and the series may have further members that aren't given here. A pair of members is compared in the methods that have both. The methods disagree on it if two put it in opposite orders, each by more than any stated margin, and it's otherwise too close to tell if one is within that margin. Signs are counted likewise. A percentage is null where the mean size is within the margin. Agreement between methods doesn't show that they're right.", "quantities": [{"quantity": "the reaction's energy, in eV", "methods_and_checks": ["Plane-wave PAW DFT. rev-vdW-DF2 made the structures and vibrations, from starts that learned potentials proposed, and r²SCAN+rVV10, optB88-vdW and RPBE are single points on those structures. optB88-vdW is close kin to rev-vdW-DF2, so their agreement shows little, and RPBE has no dispersion, so it binds large fragments too weakly. A star marks what is adsorbed. Each fragment is alone in its cell on a clean face, where a film that grows is crowded and rough. Energies are electronic, with no zero-point energy unless they say so. Against 9 binding energies of H, O and small molecules on Ru, Rh and Ir, derived from measurements, the mean absolute error was 0.33 eV (29% of the mean size) in rev-vdW-DF2, 0.49 (43%) in r²SCAN+rVV10, 0.33 (29%) in optB88-vdW and 0.29 (25%) in RPBE. In rev-vdW-DF2, all of them were too strong. RPBE's error is mostly that of NH₃ and two alkanes, which it binds too weakly or not at all. In rev-vdW-DF2, 7 differences between them of over 0.2 eV (0.61 on average) were 25% off, and 100% had the right sign. So rev-vdW-DF2 missed our pass mark (0.2 eV and 25%, with differences under 50% off and 85% right in sign). Trends between faces are barely tested. No measured case had a halogen, a precursor or a large ligand, or was on Mo or a compound."], "members": [{"member": "Ir(111)", "rev-vdW-DF2": -0.06, "r²SCAN+rVV10": -0.23, "optB88-vdW": 0.13, "RPBE": 0.07}, {"member": "Rh(211)", "rev-vdW-DF2": -0.07, "r²SCAN+rVV10": -0.24, "optB88-vdW": 0.0, "RPBE": -0.09}, {"member": "Ru(0001)", "rev-vdW-DF2": -0.5, "r²SCAN+rVV10": -0.59, "optB88-vdW": -0.45, "RPBE": -0.54}], "agreement": {"margin": 0.05, "all methods but RPBE": {"on_each_member's_sign": {"agree": 1, "disagree": 1, "too_close_to_tell": 1}, "on_each_pair's_order": {"agree": 2, "disagree": 0, "too_close_to_tell": 1}}, "all methods": {"on_each_member's_sign": {"agree": 1, "disagree": 1, "too_close_to_tell": 1}, "on_each_pair's_order": {"agree": 2, "disagree": 0, "too_close_to_tell": 1}}, "r²SCAN+rVV10 against rev-vdW-DF2": {"on_each_member's_sign": {"agree": 3, "disagree": 0}, "on_each_pair's_order": {"agree": 2, "disagree": 0, "too_close_to_tell": 1}, "mean_difference": -0.143, "mean_absolute_difference_as_percent_of_the_mean_size": 68.3, "mean_absolute_difference_in_changes_between_members_as_percent_of_their_mean_size": 18.2}, "optB88-vdW against rev-vdW-DF2": {"on_each_member's_sign": {"agree": 1, "disagree": 1, "too_close_to_tell": 1}, "on_each_pair's_order": {"agree": 2, "disagree": 0, "too_close_to_tell": 1}, "mean_difference": 0.103, "mean_absolute_difference_as_percent_of_the_mean_size": 49.2, "mean_absolute_difference_in_changes_between_members_as_percent_of_their_mean_size": 31.8}, "RPBE against rev-vdW-DF2": {"on_each_member's_sign": {"agree": 2, "disagree": 1}, "on_each_pair's_order": {"agree": 2, "disagree": 0, "too_close_to_tell": 1}, "mean_difference": 0.0233, "mean_absolute_difference_as_percent_of_the_mean_size": 30.2, "mean_absolute_difference_in_changes_between_members_as_percent_of_their_mean_size": 38.6}}}, {"quantity": "the barrier, as the rise from the reactants to the highest of them, the top and the products, in eV", "methods_and_checks": ["Plane-wave PAW DFT. rev-vdW-DF2 made the structures and vibrations, from starts that learned potentials proposed, and r²SCAN+rVV10, optB88-vdW and RPBE are single points on those structures. optB88-vdW is close kin to rev-vdW-DF2, so their agreement shows little, and RPBE has no dispersion, so it binds large fragments too weakly. A star marks what is adsorbed. Each fragment is alone in its cell on a clean face, where a film that grows is crowded and rough. Energies are electronic, with no zero-point energy unless they say so. Against 15 barriers of small molecules on Ru, Rh, Ir and NiAl, derived from measurements (three are those of functionals that match molecular beams, one of them RPBE), the mean absolute error was 0.41 eV (46% of the mean size) in rev-vdW-DF2, 0.50 (55%) in r²SCAN+rVV10, 0.35 (39%) in optB88-vdW and 0.16 (18%) in RPBE. On average rev-vdW-DF2 put the 7 from the gas 0.56 eV (77%) too low, the 5 splittings on the surface 0.29 eV (31%) too low and the 3 recombinations 0.28 eV (22%) too high. In rev-vdW-DF2, 29 differences between them of over 0.2 eV (0.87 on average) were 58% off, and 86% had the right sign. So rev-vdW-DF2 missed our pass mark (0.2 eV and 25%, with differences under 50% off and 85% right in sign). RPBE met it. Trends between faces are barely tested. No measured case had a halogen, a precursor or a large ligand, or was on Mo or a silicide."], "members": [{"member": "Ir(111)", "rev-vdW-DF2": 1.53, "r²SCAN+rVV10": 1.6, "optB88-vdW": 1.6, "RPBE": 1.57}, {"member": "Rh(211)", "rev-vdW-DF2": 1.6, "r²SCAN+rVV10": 1.55, "optB88-vdW": 1.69, "RPBE": 1.65}, {"member": "Ru(0001)", "rev-vdW-DF2": 0.86, "r²SCAN+rVV10": 0.9, "optB88-vdW": 0.92, "RPBE": 0.88}], "agreement": {"margin": 0.05, "all methods but RPBE": {"on_each_member's_sign": {"agree": 3, "disagree": 0}, "on_each_pair's_order": {"agree": 2, "disagree": 0, "too_close_to_tell": 1}}, "all methods": {"on_each_member's_sign": {"agree": 3, "disagree": 0}, "on_each_pair's_order": {"agree": 2, "disagree": 0, "too_close_to_tell": 1}}, "r²SCAN+rVV10 against rev-vdW-DF2": {"on_each_member's_sign": {"agree": 3, "disagree": 0}, "on_each_pair's_order": {"agree": 2, "disagree": 0, "too_close_to_tell": 1}, "mean_difference": 0.02, "mean_absolute_difference_as_percent_of_the_mean_size": 4.0, "mean_absolute_difference_in_changes_between_members_as_percent_of_their_mean_size": 16.2}, "optB88-vdW against rev-vdW-DF2": {"on_each_member's_sign": {"agree": 3, "disagree": 0}, "on_each_pair's_order": {"agree": 3, "disagree": 0}, "mean_difference": 0.0733, "mean_absolute_difference_as_percent_of_the_mean_size": 5.5, "mean_absolute_difference_in_changes_between_members_as_percent_of_their_mean_size": 4.1}, "RPBE against rev-vdW-DF2": {"on_each_member's_sign": {"agree": 3, "disagree": 0}, "on_each_pair's_order": {"agree": 3, "disagree": 0}, "mean_difference": 0.0367, "mean_absolute_difference_as_percent_of_the_mean_size": 2.8, "mean_absolute_difference_in_changes_between_members_as_percent_of_their_mean_size": 4.1}}}]}